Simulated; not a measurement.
{"formula": "HfZn2", "space_group": "P6_3/mmc", "property": "surface energy and work function", "of": {"face": "(0 0 0 1)", "terminations": ["3 Zn, with Hf at 1.54 Å and Zn at 2.13 Å beneath it as cut", "Hf, with Zn at 0.59 Å beneath it as cut"]}, "method": {"name": "r²SCAN on a slab", "program": "dft", "known_error": "In our r²SCAN tests on four faces of Fe and Ni, work functions were 0.25 to 1.0 eV too low, and Fe's mean surface energy matched measurement; other magnets' are untested."}, "notes": ["The slab was started in the crystal's magnetic order, and no other was tried at the face.", "The surface stress is rough: in our test on one face of a metal, it went from 0.8 to 1.9 N/m with the mesh and the thickness.", "The moments are sizes, for each element's outermost atoms, however deep those lie. Each is within a sphere whose radius is about 0.4 of its atom's shortest bond, so a change in that bond at the face changes the value by that alone.", "The cut breaks 39.0 Hf–Zn (3.01 Å), 13.0 Zn–Zn (2.60 Å) and 4.3 Hf–Hf (3.09 Å) bonds per nm², for the two new faces together.", "The slab's two sides differ, so its energy and stress are their means, and any pair of numbers is in the order of the terminations.", "The slab is bare and stoichiometric. A learned potential (PET-OMat) chose its cut and starting positions, from which r²SCAN relaxed it, with its middle held. A reconstruction may have been missed, and no other thickness was tried.", "The values leave out spin–orbit coupling.", "The remaining notes are on the crystal's structure and ground state.", "r²SCAN can give a metal moments that are too large, or that the real one lacks, and can choose the wrong order."], "structure": {"cell": {"a": 5.163, "c": 16.761}, "sites": [["Hf", "4e", 0, 0, 0.0921], ["Hf", "4f", "1/3", "2/3", 0.1562], ["Zn", "4f", "1/3", "2/3", 0.627], ["Zn", "6g", 0.5, 0, 0], ["Zn", "6h", 0.8384, 0.6768, 0.25]], "relaxed_in": "r²SCAN", "starting_structure": "a calculated one from the Materials Project", "slab": {"atoms": 24, "thickness_A": 16.8, "surface_cell": {"a": 5.16, "b": 5.16, "gamma": 120.0}}}, "values": {"mean_surface_energy_J_per_m2": 1.8, "work_function_eV": [4.72, 3.66], "mean_tensile_surface_stress_averaged_over_directions_N_per_m": 1.7, "outer_atoms_move_out_from_slab_middle_A": [{"Zn": -0.05}, {"Hf": -0.15}], "moment_within_spheres_of_topmost_atoms_μB": [{"Hf": 0.49}, {"Hf": 0.63}], "their_moment_within_spheres_in_the_crystal_μB": [{"Hf": 0.61}, {"Hf": 0.61}]}, "ground_state": {"method": "r²SCAN", "program": "dft", "energy_above_hull_meV_per_atom": 0, "magnetic_order": "ferromagnetic"}, "notes_on_the_results": {"notes": ["Another cut of this face gives 1.76 J/m², as the mean of its two sides."]}, "run_times": {"this_property": ["The learned potential PET-OMat, first guess at the structure, which DFT may not use (24 atoms): 9 s on 4 vCPUs (AMD EPYC).", "The learned potential PET-OMat, screening and relaxations of candidate slabs, 3 runs (at most 96 atoms): from 51 s (1 face) to 96 s (6 faces) on 16 vCPUs (Intel Xeon), summing to 3.4 min.", "r²SCAN relaxation in a fixed cell, 2 runs (24 atoms, 49 k-points, spin-polarised, cell with vacuum): 2.6 min (5 steps) and 4.5 min (4 steps) on 4 vCPUs (Intel Xeon Platinum 8488C).", "r²SCAN relaxation in a fixed cell, 5 runs (72 atoms, 21 k-points, spin-polarised, cell with vacuum): from 5.0 min (4 steps) to 27 min (5 steps) on 16 vCPUs (Intel Xeon), summing to 68 min.", "r²SCAN single point, 5 runs (spin-polarised): from 37 s (24 atoms, 121 k-points, cell with vacuum) to 9.9 min (24 atoms, 660 k-points) on 16 vCPUs, summing to 27 min.", "r²SCAN single point (24 atoms, 121 k-points, spin-polarised, cell with vacuum): 5.9 min on 4 vCPUs (Intel Xeon Platinum 8488C).", "r²SCAN single point, 3 runs (spin-polarised): from 10 s (24 atoms, 660 k-points) to 28 s (72 atoms, 44 k-points, cell with vacuum) on one H100 GPU, summing to 56 s.", "r²SCAN single point (72 atoms, 44 k-points, spin-polarised, cell with vacuum): 18 min on 32 vCPUs (Intel Xeon).", "Together these used 37 vCPU-hours and 56 s of an H100.", "These runs were for 7 cuts of its faces together."]}}